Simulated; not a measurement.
{"formula": "RbK2BN2", "space_group": "I4/mmm", "property": "effective masses", "method": {"name": "r²SCAN without spin–orbit coupling or phonons, as the bare bands' conductivity masses, averaged over each edge's carriers at 300 K", "program": "The DFT code and BoltzTraP2 26.3.1", "known_error": "We have no test on bands as narrow as its holes', whose masses depend strongly on the functional, and whose real carriers often hop as small polarons, while in our tests the electrons' masses of 12 semiconductors were 8% off HSE06's."}, "notes": ["A carrier's mass is the harmonic mean over directions.", "The distance to the next band is the least at one k-point, among the states within 0.1 eV of the edge.", "Coordinates of k are in the reciprocal axes of the conventional cell.", "The remaining notes are on the crystal's structure and ground state.", "The gap in r²SCAN is typically 20 to 30% too narrow, by our tests."], "structure": {"cell": {"a": 4.592, "c": 11.552}, "sites": [["Rb", "2a", 0, 0, 0], ["K", "4d", 0, 0.5, 0.25], ["B", "2b", 0, 0, 0.5], ["N", "4e", 0, 0, 0.3831]], "relaxed_in": "r²SCAN", "starting_structure": "a calculated one from the Alexandria database"}, "values": {"electron_mass_mₑ": 0.43, "electron_masses_by_direction_mₑ": {"in the ab plane": 0.4, "along c": 0.51}, "electron_density_of_states_mass_mₑ": 0.43, "effective_density_of_conduction_states_at_300_K_per_cm3": 7.1e+18, "conduction_bottom_at": "Γ", "distance_to_the_next_conduction_band_eV": 2.28, "hole_mass_mₑ": 3.3, "hole_masses_by_direction_mₑ": {"in the ab plane": 8.7, "along c": 1.5}, "hole_density_of_states_mass_mₑ": 8.8, "effective_density_of_valence_states_at_300_K_per_cm3": 6.5e+20, "valence_top_at": "near k = (0.17, 0.17, 0)", "distance_to_the_next_valence_band_eV": 0.0}, "ground_state": {"method": "r²SCAN", "program": "dft", "energy_above_hull_meV_per_atom": 15, "magnetic_order": "none"}, "run_times": {"this_property": ["r²SCAN single point with band energies, 7 runs (6 atoms, 75 k-points): from 4 s (bands at 3 k-points) to 12 s (bands at 320 k-points) on 4 vCPUs (Intel Xeon), summing to 52 s.", "BoltzTraP2, band interpolation and Boltzmann transport (6 atoms, 3 bands, 368 irreducible k-points): 21 s on 4 vCPUs (AMD EPYC).", "Together these used 4.9 vCPU-minutes."]}}